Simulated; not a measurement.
{"formula": "CsLiNbF6", "space_group": "P312", "property": "magnetic ground state among collinear orders", "method": {"name": "r²SCAN", "program": "dft", "known_error": "On insulators without a U in our tests, it told rightly whether a magnet has a net moment or is an antiferromagnet in 124 of 135, missed measured ordered moments by 0.4 μB on average, and gave an order to 9 of 22 that really have none. Its competing phases and elements may have used any of our builds. Put on one zero, their energies agreed within 0.13 meV per atom in nine of ten, but about one magnetic run in fifty ended in another state."}, "notes": ["The moments are spins alone, and a site's is that within a sphere whose radius is about 0.4 of its atom's shortest bond. That holds only a third to three quarters of a 4d or 5d ion's spin."], "caution": "Some of these results are doubtful; see the notes after them.", "structure": {"cell": {"a": 5.44, "c": 6.45}, "sites": [["Cs", "1a", 0, 0, 0], ["Li", "1d", "1/3", "2/3", 0.5], ["Nb", "1f", "2/3", "1/3", 0.5], ["F", "6l", 0.3866, 0.0053, 0.6672]], "relaxed_in": "r²SCAN", "starting_structure": "a calculated one from the Alexandria database"}, "values": {"magnetic_order": "ferromagnetic", "kind_of_order_is_decided_in_this_method": false, "net_moment_μB_per_formula_unit": 1.0, "magnetisation_T": 0.071, "site_moments_μB": {"Nb": 0.5}}, "ground_state": {"method": "r²SCAN", "program": "dft", "energy_above_hull_meV_per_atom": 46}, "notes_on_the_results": {"notes": ["The lowest orders that were compared lie within 1 meV per magnetic atom of each other, so in this method the crystal would order only below about 10 K, if at all, unless other pairs of spins couple more strongly.", "The magnetic order is undecided, since the lowest states are too close to rank with confidence. One of them has opposed spins and no net moment, and the values are for another.", "This is the lowest state found from five collinear starts. With the full k-points, and relaxed only where that promised a gain, the best other state, in which the share of Nb–Nb pairs that are opposed is none at 5.44 Å and all at 6.45 Å, lies within 0.1 meV per Nb of it.", "Without a U, the gap in r²SCAN of a compound with moments on an open d shell can be several times too narrow."]}}